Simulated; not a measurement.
{"formula": "BaNd2ZnO5", "space_group": "I4/mcm", "property": "relaxed structure and ground state", "method": {"name": "r²SCAN+D3", "program": "our DFT code", "in_general": "The crystal is relaxed with density functional theory in our DFT code, a plane-wave PAW code, using r²SCAN+D3, with spin. That is r²SCAN, a meta-GGA functional, with the D3(BJ) correction for dispersion forces. DFT starts from a learned potential's guess (PET-MAD or PET-OMat) where that lies near the starting structure, and from the starting structure too where the guess goes far. A few collinear magnetic orders are tried wherever a moment survives, and the relaxation keeps the starting symmetry unless such an order lowers it. All this is at 0 K, for perfectly ordered crystals, without zero-point energy, spin–orbit coupling or a Hubbard U. D3 adds an attraction between pairs of atoms, whose strength goes by their elements and their numbers of neighbours. It is used with Becke–Johnson damping and without its three-body term. D4 has one, but its pair terms differ too, since they depend on charges and have other fitted numbers. In the binding between layers, chains or molecules, that difference outweighed the triples in about half of 38 crystals that we compared. For some elements the pairs' strength can change abruptly with the number of neighbours, which put steps of up to 75 meV per atom in the energies of their measured crystals as we scaled the cells. Such steps turned up with Cr, Mn, Fe, Co, Ni, Ge, Mo, Tc, Ru, Pd, In, Sn, W, Re, Tl and Pb, though seldom with some of them.", "caveats": ["Holding 4f in the core leaves false steps in formation energy. Beyond La's own error against measurement, our sesquioxides in plain r²SCAN are bound too weakly by 0.4 eV for each Pr, 0.25 for Nd and 0.1 for Sm, and too strongly by up to 0.1 for Tb to Er and 0.2 for Tm.", "The steps are smaller in alloys. The energy above competing phases mostly cancels these steps. A frozen 4f shell overstates the lanthanides' contraction. In our r²SCAN tests against measured cells, insulators' volumes were typically 2% too large with Pr or Nd and 1 to 2% too small with Dy to Tm, against 0.5% too large with Y, La or Lu.", "Our PAW files hold the 4f electrons of Nd in the core, as those of a trivalent ion, so its 4f moments and levels are left out unless a method treats that shell by name."]}, "notes": ["Nd is calculated as trivalent, with its 4f electrons held in the core, so their moment and levels are left out. Its PAW file is pslibrary's, regenerated by Quantum ESPRESSO 7.5's atomic code with an added f projector that was set by agreement with VASP.", "Holding 4f in the core leaves false steps in formation energy. Beyond La's own error against measurement, our sesquioxides in plain r²SCAN are bound too weakly by 0.4 eV for each Pr, 0.25 for Nd and 0.1 for Sm, and too strongly by up to 0.1 for Tb to Er and 0.2 for Tm. Gd's and Lu's, with 4f in the valence, are 0.15 and 0.2 too weak on that scale. The steps are smaller in alloys. The energy above competing phases mostly cancels these steps. A frozen 4f shell overstates the lanthanides' contraction. In our r²SCAN tests against measured cells, insulators' volumes were typically 2% too large with Pr or Nd and 1 to 2% too small with Dy to Tm, against 0.5% too large with Y, La or Lu."], "structure": {"cell": {"a": 6.747, "c": 11.52}, "sites": [["Ba", "4a", 0, 0, 0.25], ["Nd", "8h", 0.1721, 0.6721, 0], ["Zn", "4b", 0, 0.5, 0.25], ["O", "4c", 0, 0, 0], ["O", "16l", 0.1445, 0.6445, 0.3686]], "relaxed_in": "r²SCAN+D3", "starting_structure": "a measured one from the Crystallography Open Database", "before_relaxation": {"space_group": "I4/mcm", "cell": {"a": 6.775, "c": 11.548}, "sites": [["Ba", "4a", 0, 0, 0.25], ["Nd", "8h", 0.174, 0.674, 0], ["Zn", "4b", 0, 0.5, 0.25], ["O", "4c", 0, 0, 0], ["O", "16l", 0.146, 0.646, 0.369]]}}, "values": {"volume_Å3_per_atom": 14.57, "density_g_per_cm3": 7.23, "formation_energy_eV_per_atom": -3.088, "band_gap_eV": 3.48, "least_direct_gap_eV": 3.73, "magnetic_order_without_4f_moments": "none"}, "measured": ["Measured at an unlisted temperature: a = 6.775 Å and c = 11.548 Å (Müller-Buschbaum and Sonne, Journal of the Less Common Metals, 1990; COD 2002509). The relaxed volume is 1.1% smaller. In the measured cell, the relaxed fractional coordinates put every atom within 0.02 Å of its measured place."], "notes_on_the_results": {"notes": ["Relaxed BaNd₂ZnO₅: space group I4/mcm, 18 atoms in the primitive cell, 14.57 Å³ per atom, 7.23 g/cm³", "Neighbours: Ba has 10 O (2 at 2.88 and 8 at 2.93 Å). Nd has 8 O (2 at 2.31, 2 at 2.50 and 4 at 2.63 Å). Zn has 4 O at 1.94 Å [ZnO₄ tetrahedron, angles 91 to 120°]. O1 has 4 Nd at 2.50 Å and 2 Ba at 2.88 Å. O2 has 1 Zn at 1.94 Å, 3 Nd (1 at 2.31 and 2 at 2.63 Å) and 2 Ba at 2.93 Å. The shortest Nd–Nd distance is 3.28 Å, Nd–Zn 3.32 Å, Ba–Zn 3.37 Å and Ba–Nd 3.81 Å.", "Formation energy: −3.088 eV per atom, from bcc Ba (space group Im-3m), double hcp Nd (space group P6_3/mmc), hcp Zn (space group P6_3/mmc) and O₂ molecules.", "Magnetism: no moments survive from a start with parallel spins. Nd's 4f moment is left out, since its 4f electrons are held in the core.", "Band gap (r²SCAN+D3): 3.48 eV, indirect, from Γ to the zone-boundary point k = (0, 0, 1). The least direct gap is 3.73 eV, at the zone-boundary point k = (0, 0, 1). Here k is in the reciprocal axes of the conventional cell."]}, "run_times": {"this_calculation": ["The learned potential PET-OMat, first guess at the structure, which DFT may not use (18 atoms): 9 s on 4 vCPUs (AMD EPYC).", "Our DFT code, r²SCAN+D3 single point, 2 runs (18 atoms): 9 s (32 k-points, spin-polarised) and 9 s (144 k-points) on 4 vCPUs (AMD EPYC).", "Our DFT code, r²SCAN+D3 relaxation (18 atoms, 32 k-points, 6 steps): 11 s on 4 vCPUs (AMD EPYC).", "Our DFT code, r²SCAN+D3 single point with band energies, 2 runs (18 atoms, 32 k-points): 14 s (bands at 7 k-points) and 15 s (bands at 42 k-points) on 4 vCPUs (AMD EPYC).", "s-dftd3, D3 dispersion energies at several volumes (18 atoms): 1 s on 4 vCPUs (Intel Xeon).", "Together these used 4.5 vCPU-minutes."]}}